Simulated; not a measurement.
{"formula": "Sc5NbCo6", "space_group": "Immm", "property": "orbital make-up of the electronic states", "method": {"name": "r²SCAN, with Löwdin's projections of the states", "program": "our DFT code", "known_error": "In our tests on 61 crystals, our DFT code and VASP agreed within 0.05 eV on a centre and 1 point on a share nine times in ten, but another choice of orbitals often changes a share by 10 to 60% of itself, and typically moves a centre by 0.1 eV, or by 0.3 for an early metal's d and 0.7 for a metal's p."}, "notes": ["Our DFT code projects the states on free atoms' orbitals, made orthogonal by Löwdin's method, and our own script averages over energy, so counts and shares are approximate.", "A shell's centre is the mean energy of the middle 80% of its filled states, over all its element's atoms, and its marks are the means around their 10% and 90% points. Its count includes its share of the bonds, so a formally empty shell has one too.", "Energies are from the Fermi level, and states are counted down to −12 eV, or −17 for Sc 3d and Nb 4d. A shell may have gaps between its marks, so its centre is a mean and needn't be a level. Weight in a distant band can pull a mark far out, and the centre too.", "Densities of states are of both spins, and are converged to about 5%, except beside narrow peaks and in dips. Those at the Fermi level are averaged over about 0.1 eV, so beside a steep edge they take in its tail.", "The rest of the states lies in shells that aren't named, such as most elements' outer s, or in no orbital, as between the atoms. Most metals' empty p shells aren't projected on, so their neighbours' counts and shares take in part of that weight.", "The d shell of Sc is wide enough to take in part of the neighbours' states, so its weight in the filled states and at the Fermi level can be too high.", "The remaining notes are on the crystal's structure and ground state.", "r²SCAN can give a metal moments that are too large, or that the real one lacks, and can choose the wrong order."], "values": {"filled_shells": {"Sc 3d": {"electrons_per_atom": 2.0, "centre_eV": -1.84, "lower_mark_eV": -3.6, "upper_mark_eV": -0.6}, "Nb 4d": {"electrons_per_atom": 4.4, "centre_eV": -2.54, "lower_mark_eV": -3.9, "upper_mark_eV": -0.7}, "Co 3d": {"electrons_per_atom": 7.9, "centre_eV": -1.88, "lower_mark_eV": -3.1, "upper_mark_eV": -0.9}}, "states_at_the_fermi_level_per_eV_per_atom": 0.33, "mean_states_per_eV_per_atom_in_ranges_from_the_fermi_level": {"−1.5 to 0 eV": 1.27, "−0.3 to 0 eV": 0.39, "0 to 0.3 eV": 0.33, "0 to 1.5 eV": 0.55}, "shares_at_the_fermi_level_percent": {"Sc 3d": 28, "Co 3d": 23, "Nb 4d": 14, "the rest": 35}, "states_at_the_fermi_level_per_eV_per_atom_of_its_element": {"Sc 3d": 0.22, "Nb 4d": 0.53, "Co 3d": 0.15}}, "structure": {"cell": {"a": 4.421, "b": 6.257, "c": 13.279}, "sites": [["Sc", "2a", 0, 0, 0], ["Sc", "4i", 0, 0, 0.3307], ["Sc", "4j", 0.5, 0, 0.1658], ["Nb", "2d", 0.5, 0, 0.5], ["Co", "4h", 0, 0.2329, 0.5], ["Co", "8l", 0, 0.2586, 0.1607]], "relaxed_in": "r²SCAN", "starting_structure": "a calculated one from the Alexandria database"}, "ground_state": {"method": "r²SCAN", "program": "our DFT code", "energy_above_hull_meV_per_atom": 0, "magnetic_order": "ferromagnetic"}, "notes_on_the_results": {"notes": ["Within 1.5 eV of the Fermi level the density of states, per eV and atom and averaged over about 0.1 eV, is highest (2.22) at −1.00 eV. Within 1.5 eV of the Fermi level it is lowest (0.32) at +0.05 eV."]}, "run_times": {"this_property": ["Our DFT code, r²SCAN single point with density of states (12 atoms, 9×9×9 k-mesh, 16×16×16 k-mesh for the density of states, spin-polarised): 2.4 min on 16 vCPUs (AMD EPYC)."]}}